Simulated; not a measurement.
{"material": "amorphous La₅₀Hf₂₈Nb₂₂ oxide", "family": "optical oxide films and glasses", "design": {"base": "La", "second": "Nb", "second_percent": 22, "third": "Hf", "third_percent": 28, "fourth": null, "fourth_percent": 0}, "nominal_atomic_percent": {"Hf": 9.79, "La": 17.48, "Nb": 7.69, "O": 65.03}, "method": "One cell of this glass, which learned potentials quenched from the melt and DFT then relaxed. One cell's values scatter about the glass's. Springs kept the hot anions from pairing. So fast a quench leaves more disorder than a real glass has, and the composition may really crystallise or unmix. VASP then calculated the cells in r²SCAN+rVV10 at one k-point, without spin. A learned potential proposes how the ions follow a strain or a field, and directions in which it slides are pinned. That can leave one cell's modulus a fifth too high. The moduli are Voigt's averages, an upper bound. Neighbours are counted within 1.32 times the cation's usual distance to its three nearest anions, and their means are over the cations. The mean bond length averages each kind of bond's median. The formation energy is from the elements' crystals and molecules, with no correction. The electrons' responses are plain r²SCAN's. The spectrum is of independent electrons on a finer mesh, with the empty bands raised by HSE06's shift. Tauc's line is fitted where α is 30,000 to 200,000 per cm, and no gap is given where it ends well below the cells' lowest transitions. The index is at 633 nm, from ε∞ in a finite field, with that spectrum's dispersion.", "check_against_measurements": {"summary": "Against measurements on dense films and bulk glasses of oxides and oxynitrides, this method's mean error, and its root-mean-square error in a change, were: density 1% low and 5% (45 cases); Young's modulus 18% low and 21% (29 cases); index 1% high and 3% (34 cases); dielectric constant κ 3% low and 37% (76 cases); Tauc gap 13% low and 23% (31 cases, and 1 with no value). Over amorphous materials of all sorts, they were 1% high and 2% for 50 bond lengths, and 1% high and 13% for 53 coordination numbers. No formation energy or thermal conductivity was compared.", "properties": {"density": {"bar": "met", "least_change_taken_as_resolved": "12%"}, "Young's modulus": {"bar": "missed, with an error in a change of 21% (23% among films), against a bar of 11% and 64% for predicting no change", "least_change_taken_as_resolved": "26%"}, "refractive index": {"bar": "missed, with an error in a change of 4.1% among films, against a bar of 3.5% and 19% for predicting no change", "least_change_taken_as_resolved": "7%"}, "dielectric constant κ": {"bar": "missed, with an error in a change of 37% (45% among films), against a bar of 15% and 90% for predicting no change", "least_change_taken_as_resolved": "57%"}, "Tauc gap": {"bar": "missed, with an error in a change of 23%, against a bar of 9% and 39% for predicting no change", "least_change_taken_as_resolved": "26%"}, "mean bond length": {"bar": "missed, with an error in a change of 2.7% among films, against a bar of 2% and 22% for predicting no change", "least_change_taken_as_resolved": "4%"}, "mean coordination number": {"bar": "missed, with an error in a change of 13% (15% among films), against a bar of 10% and 69% for predicting no change", "least_change_taken_as_resolved": "17%"}}}, "known_limit": "In the comparison with measurements, five of nine films with much La or Zr had a calculated κ of 1.6 to 1.8 times the measured one, though two of LaLuO₃ had a third too little. So a rise in κ that comes from adding either may not be real.", "atoms_in_the_cell": {"Hf": 10, "La": 18, "Nb": 8, "O": 67}, "density_g_per_cm3": 6.6, "youngs_modulus_gpa": 95.596, "mean_coordination": 6.528, "mean_bond_length_angstrom": 2.292, "formation_energy_ev_per_atom": -3.571, "bulk_modulus_gpa": 89.063, "shear_modulus_gpa": 36.18, "failures": [], "structure_from_the_learned_potential": {"cubic_cell_side_angstrom": 11.571, "positions_angstrom": {"Hf": [[2.066, 5.017, 8.822], [5.784, 3.902, 8.196], [2.255, 7.561, 11.314], [5.091, 0.453, 9.328], [1.016, 7.953, 8.219], [5.355, 0.17, 3.379], [10.731, 10.073, 3.901], [11.384, 7.095, 2.12], [11.525, 1.558, 4.222], [4.017, 1.562, 1.128]], "La": [[9.05, 4.315, 2.639], [5.332, 9.181, 0.585], [4.943, 5.747, 2.179], [1.58, 4.08, 2.257], [10.267, 10.024, 7.37], [8.051, 6.806, 0.061], [8.599, 0.642, 2.06], [2.435, 10.767, 6.378], [7.35, 11.127, 5.976], [4.897, 7.461, 8.376], [8.698, 6.496, 7.782], [10.552, 9.836, 11.375], [0.11, 2.0, 11.396], [8.565, 1.333, 9.481], [7.947, 8.242, 3.587], [2.215, 10.047, 2.312], [3.7, 2.714, 5.091], [0.374, 4.844, 5.676]], "Nb": [[2.203, 10.913, 10.255], [7.468, 9.549, 9.397], [0.724, 1.777, 7.804], [6.606, 3.206, 0.178], [4.458, 8.552, 4.703], [11.08, 5.469, 10.868], [6.42, 5.41, 5.3], [9.177, 2.867, 6.526]], "O": [[0.871, 4.111, 10.247], [6.635, 4.068, 10.086], [3.77, 0.531, 10.919], [7.943, 9.264, 11.293], [7.914, 9.056, 7.596], [0.253, 0.12, 7.08], [9.396, 9.422, 5.194], [9.527, 5.398, 9.902], [8.01, 6.437, 5.381], [11.514, 5.49, 3.402], [0.821, 9.121, 6.653], [4.059, 5.037, 8.721], [3.399, 10.948, 8.639], [0.906, 8.615, 0.945], [0.951, 6.553, 9.94], [4.913, 2.111, 8.309], [10.661, 2.23, 8.784], [0.332, 8.475, 3.491], [3.817, 10.359, 4.379], [2.869, 7.738, 9.253], [7.063, 4.917, 1.048], [4.772, 3.427, 0.76], [6.368, 1.433, 10.713], [8.33, 2.69, 0.799], [1.425, 1.1, 9.461], [6.568, 7.65, 1.804], [7.756, 3.242, 7.784], [1.475, 3.643, 7.552], [8.938, 0.957, 6.99], [3.686, 1.463, 3.141], [0.867, 11.305, 3.992], [10.716, 4.377, 0.756], [10.863, 2.324, 2.542], [1.043, 11.317, 0.178], [5.508, 3.888, 6.107], [0.863, 9.703, 9.515], [11.092, 2.451, 6.045], [7.119, 10.746, 3.318], [10.587, 7.851, 8.306], [9.197, 10.545, 9.416], [7.129, 7.551, 9.526], [2.324, 1.45, 6.565], [10.471, 7.169, 0.111], [4.335, 10.972, 1.713], [4.092, 7.052, 0.241], [3.778, 8.176, 2.933], [3.681, 8.421, 6.392], [1.476, 6.209, 7.306], [5.585, 9.747, 9.834], [9.325, 6.715, 2.361], [9.832, 0.505, 11.563], [2.15, 2.22, 0.96], [9.927, 4.68, 6.777], [5.601, 0.83, 5.243], [6.134, 1.442, 1.976], [6.189, 9.044, 5.094], [6.769, 4.694, 3.642], [5.14, 6.597, 4.673], [1.35, 3.063, 4.362], [6.859, 11.394, 8.468], [3.487, 4.527, 3.414], [9.845, 0.37, 4.151], [3.025, 9.524, 11.361], [8.635, 3.037, 4.809], [6.386, 5.835, 7.427], [9.79, 9.892, 2.189], [1.32, 6.114, 0.989]]}}, "structure_relaxed_by_dft": {"cubic_cell_side_angstrom": 11.535, "positions_angstrom": {"Hf": [[2.127, 4.951, 8.892], [5.781, 3.882, 8.219], [2.275, 7.573, 11.325], [5.1, 0.357, 9.359], [1.02, 7.882, 8.266], [5.203, 0.142, 3.29], [10.506, 10.202, 3.733], [11.309, 7.152, 2.141], [11.19, 1.747, 4.153], [3.897, 1.618, 1.084]], "La": [[9.092, 4.234, 2.702], [5.317, 9.193, 0.721], [4.954, 5.684, 2.133], [1.574, 4.135, 2.307], [10.217, 9.873, 7.267], [8.068, 6.783, 0.142], [8.226, 0.267, 1.6], [2.362, 10.625, 6.383], [7.279, 11.182, 6.04], [4.893, 7.455, 8.437], [8.657, 6.39, 7.83], [10.556, 9.759, 11.227], [0.01, 2.04, 11.497], [8.507, 1.291, 9.396], [7.814, 8.106, 3.643], [2.071, 10.106, 2.338], [3.658, 2.693, 5.078], [0.527, 4.869, 5.674]], "Nb": [[2.174, 10.925, 10.262], [7.449, 9.478, 9.373], [0.84, 1.732, 7.763], [6.624, 3.069, 0.293], [4.463, 8.561, 4.644], [11.039, 5.482, 10.84], [6.411, 5.351, 5.331], [9.466, 2.944, 6.74]], "O": [[0.774, 4.081, 10.208], [6.801, 3.656, 10.031], [3.707, 0.624, 10.835], [7.935, 9.317, 11.276], [7.861, 8.883, 7.587], [0.278, 0.013, 7.238], [9.189, 9.61, 5.087], [9.448, 5.394, 9.924], [8.06, 6.282, 5.412], [0.004, 5.594, 3.462], [0.791, 8.963, 6.64], [4.134, 4.98, 8.89], [3.373, 10.895, 8.628], [0.898, 8.611, 0.97], [1.002, 6.52, 9.966], [5.098, 2.024, 8.311], [10.48, 2.394, 8.516], [0.218, 8.603, 3.486], [3.726, 10.375, 4.37], [2.877, 7.769, 9.28], [7.04, 4.81, 1.035], [4.753, 3.439, 0.692], [6.474, 1.126, 10.786], [8.328, 2.576, 0.982], [1.291, 1.114, 9.539], [6.547, 7.51, 1.804], [7.786, 3.502, 7.487], [1.683, 3.586, 7.589], [8.908, 1.026, 6.9], [3.61, 1.5, 3.108], [0.616, 11.423, 4.018], [10.599, 4.499, 0.796], [11.078, 2.529, 2.37], [1.015, 11.288, 0.264], [5.312, 3.959, 6.174], [0.887, 9.658, 9.51], [11.331, 2.352, 6.164], [6.627, 10.352, 2.659], [10.553, 7.793, 8.381], [9.177, 10.459, 9.275], [7.093, 7.495, 9.605], [2.399, 1.349, 6.676], [10.43, 7.219, 0.11], [4.101, 11.042, 1.641], [4.097, 7.018, 0.277], [3.756, 8.212, 2.895], [3.695, 8.345, 6.322], [1.61, 6.161, 7.37], [5.56, 9.715, 9.841], [9.276, 6.695, 2.408], [9.762, 0.499, 11.319], [2.104, 2.365, 0.876], [10.179, 4.751, 6.956], [5.646, 0.881, 5.08], [6.02, 1.478, 1.892], [6.139, 9.25, 5.06], [6.801, 4.428, 3.794], [5.425, 6.727, 4.492], [1.316, 3.044, 4.365], [6.839, 11.274, 8.385], [3.512, 4.579, 3.53], [9.553, 0.492, 3.644], [3.01, 9.536, 11.351], [9.514, 3.088, 4.776], [6.329, 5.854, 7.429], [9.68, 9.748, 2.012], [1.279, 6.133, 1.006]]}}, "run_times": ["melt and quench on the learned potential PET-MAD-S 1.6 (with VASP's single points, to correct its pressure), 6 runs (97 to 103 atoms): 5,830 to 15,324 s each on 4 vCPUs (AMD EPYC).", "r²SCAN+rVV10 relaxation in VASP, 6 runs (97 to 103 atoms): 399 to 1,949 s each on 16 vCPUs (AMD EPYC, Intel Xeon).", "r²SCAN response to a field in VASP, 4 runs (103 atoms): 2,314 to 6,609 s each on 16 vCPUs (AMD EPYC, Intel Xeon).", "r²SCAN response to a field in VASP (again, by damped steps, as the Born charges had missed their sum rule) (103 atoms): 7,105 s on 16 vCPUs (AMD EPYC).", "r²SCAN+rVV10 force constants in VASP, 4 runs (103 atoms): 791 to 1,951 s each on 16 vCPUs (AMD EPYC, Intel Xeon).", "r²SCAN+rVV10 elastic constants in VASP, 6 runs (97 to 103 atoms): 1,760 to 3,124 s each on 16 vCPUs (AMD EPYC).", "HSE06 levels in VASP, 4 runs (103 atoms): 394 to 792 s each on 16 vCPUs (AMD EPYC, Intel Xeon).", "r²SCAN optical spectrum in VASP, 4 runs (103 atoms): 900 to 2,115 s each on 16 vCPUs (AMD EPYC, Intel Xeon)."]}